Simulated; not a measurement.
{"series": "Rh(EtCp)* + O* → Rh(cyclo[C(CHCH3)CHCHCHCH])* + OH* (EtCp is ethylcyclopentadienyl, C7H9), on the clean faces of conductors", "what_changes": "the face", "about": "These values are gathered from the members' own records, and the series may have further members that aren't given here. A pair of members is compared in the methods that have both. The methods disagree on it if two put it in opposite orders, each by more than any stated margin, and it's otherwise too close to tell if one is within that margin. Signs are counted likewise. A percentage is null where the mean size is within the margin. Agreement between methods doesn't show that they're right.", "quantities": [{"quantity": "the reaction's energy, in eV", "methods_and_checks": ["Plane-wave PAW DFT. rev-vdW-DF2 made the structures and vibrations, from starts that learned potentials proposed, and r²SCAN+rVV10, optB88-vdW and RPBE are single points on those structures. optB88-vdW is close kin to rev-vdW-DF2, so their agreement shows little, and RPBE has no dispersion, so it binds large fragments too weakly. A star marks what is adsorbed. Each fragment is alone in its cell on a clean face, where a film that grows is crowded and rough. Energies are electronic, with no zero-point energy unless they say so. Against 9 binding energies of H, O and small molecules on Ru, Rh and Ir, derived from measurements, the mean absolute error was 0.33 eV (29% of the mean size) in rev-vdW-DF2, 0.49 (43%) in r²SCAN+rVV10, 0.33 (29%) in optB88-vdW and 0.29 (25%) in RPBE. In rev-vdW-DF2, all of them were too strong. RPBE's error is mostly that of NH₃ and two alkanes, which it binds too weakly or not at all. In rev-vdW-DF2, 7 differences between them of over 0.2 eV (0.61 on average) were 25% off, and 100% had the right sign. So rev-vdW-DF2 missed our pass mark (0.2 eV and 25%, with differences under 50% off and 85% right in sign). Trends between faces are barely tested. No measured case had a halogen, a precursor or a large ligand, or was on Mo or a compound. In all 26 whole reactions that were checked against tabulated enthalpies (of metal halides, carbonyls and RuO₄), all four methods put the way from the gaseous precursor to the film too far uphill, by a mean 1.6 to 1.9 eV a molecule (47% to 57% of the mean size). Their spread doesn't show this error, and how it's shared among the steps is unknown."], "members": [{"member": "Rh(100)", "note": "Rh(cyclo[C(CHCH3)CHCHCHCH])* has a ring that lies on the slab, and holds its Rh by only one carbon, so it's well on the way to splitting.", "rev-vdW-DF2": -0.64, "r²SCAN+rVV10": -0.77, "optB88-vdW": -0.53, "RPBE": 0.0}, {"member": "Rh(111)", "rev-vdW-DF2": 0.01, "r²SCAN+rVV10": -0.18, "optB88-vdW": 0.18, "RPBE": 0.88}, {"member": "Rh(211)", "note": "Rh(EtCp)* has a ring that lies on the slab, and holds its Rh by only one carbon, so it's well on the way to splitting. Rh(cyclo[C(CHCH3)CHCHCHCH])* has a ring that lies on the slab, and holds its Rh by only one carbon, so it's well on the way to splitting.", "rev-vdW-DF2": -0.46, "r²SCAN+rVV10": -0.58, "optB88-vdW": -0.4, "RPBE": -0.27}], "agreement": {"margin": 0.05, "all methods but RPBE": {"on_each_member's_sign": {"agree": 2, "disagree": 1}, "on_each_pair's_order": {"agree": 3, "disagree": 0}}, "all methods": {"on_each_member's_sign": {"agree": 1, "disagree": 1, "too_close_to_tell": 1}, "on_each_pair's_order": {"agree": 2, "disagree": 1}}, "r²SCAN+rVV10 against rev-vdW-DF2": {"on_each_member's_sign": {"agree": 2, "disagree": 0, "too_close_to_tell": 1}, "on_each_pair's_order": {"agree": 3, "disagree": 0}, "mean_difference": -0.147, "mean_absolute_difference_as_percent_of_the_mean_size": 39.6, "mean_absolute_difference_in_changes_between_members_as_percent_of_their_mean_size": 10.8}, "optB88-vdW against rev-vdW-DF2": {"on_each_member's_sign": {"agree": 2, "disagree": 0, "too_close_to_tell": 1}, "on_each_pair's_order": {"agree": 3, "disagree": 0}, "mean_difference": 0.113, "mean_absolute_difference_as_percent_of_the_mean_size": 30.6, "mean_absolute_difference_in_changes_between_members_as_percent_of_their_mean_size": 16.9}, "RPBE against rev-vdW-DF2": {"on_each_member's_sign": {"agree": 1, "disagree": 0, "too_close_to_tell": 2}, "on_each_pair's_order": {"agree": 2, "disagree": 1}, "mean_difference": 0.567, "mean_absolute_difference_as_percent_of_the_mean_size": 153.2, "mean_absolute_difference_in_changes_between_members_as_percent_of_their_mean_size": 104.6}}}, {"quantity": "the barrier, as the rise from the reactants to the highest of them, the top and the products, in eV", "methods_and_checks": ["Plane-wave PAW DFT. rev-vdW-DF2 made the structures and vibrations, from starts that learned potentials proposed, and r²SCAN+rVV10, optB88-vdW and RPBE are single points on those structures. optB88-vdW is close kin to rev-vdW-DF2, so their agreement shows little, and RPBE has no dispersion, so it binds large fragments too weakly. A star marks what is adsorbed. Each fragment is alone in its cell on a clean face, where a film that grows is crowded and rough. Energies are electronic, with no zero-point energy unless they say so. Against 15 barriers of small molecules on Ru, Rh, Ir and NiAl, derived from measurements (three are those of functionals that match molecular beams, one of them RPBE), the mean absolute error was 0.41 eV (46% of the mean size) in rev-vdW-DF2, 0.50 (55%) in r²SCAN+rVV10, 0.35 (39%) in optB88-vdW and 0.16 (18%) in RPBE. On average rev-vdW-DF2 put the 7 from the gas 0.56 eV (77%) too low, the 5 splittings on the surface 0.29 eV (31%) too low and the 3 recombinations 0.28 eV (22%) too high. In rev-vdW-DF2, 29 differences between them of over 0.2 eV (0.87 on average) were 58% off, and 86% had the right sign. So rev-vdW-DF2 missed our pass mark (0.2 eV and 25%, with differences under 50% off and 85% right in sign). RPBE met it. Trends between faces are barely tested. No measured case had a halogen, a precursor or a large ligand, or was on Mo or a silicide. In all 26 whole reactions that were checked against tabulated enthalpies (of metal halides, carbonyls and RuO₄), all four methods put the way from the gaseous precursor to the film too far uphill, by a mean 1.6 to 1.9 eV a molecule (47% to 57% of the mean size). Their spread doesn't show this error, and how it's shared among the steps is unknown."], "members": [{"member": "Rh(100)", "note": "Rh(cyclo[C(CHCH3)CHCHCHCH])* has a ring that lies on the slab, and holds its Rh by only one carbon, so it's well on the way to splitting. ", "rev-vdW-DF2": 0.93, "r²SCAN+rVV10": 1.0, "optB88-vdW": 0.95, "RPBE": 0.96}, {"member": "Rh(111)", "rev-vdW-DF2": 1.04, "r²SCAN+rVV10": 1.11, "optB88-vdW": 1.06, "RPBE": 1.09}, {"member": "Rh(211)", "note": "Rh(EtCp)* has a ring that lies on the slab, and holds its Rh by only one carbon, so it's well on the way to splitting. Rh(cyclo[C(CHCH3)CHCHCHCH])* has a ring that lies on the slab, and holds its Rh by only one carbon, so it's well on the way to splitting.", "rev-vdW-DF2": 1.15, "r²SCAN+rVV10": 1.23, "optB88-vdW": 1.11, "RPBE": 1.0}], "agreement": {"margin": 0.05, "all methods but RPBE": {"on_each_member's_sign": {"agree": 3, "disagree": 0}, "on_each_pair's_order": {"agree": 2, "disagree": 0, "too_close_to_tell": 1}}, "all methods": {"on_each_member's_sign": {"agree": 3, "disagree": 0}, "on_each_pair's_order": {"agree": 1, "disagree": 1, "too_close_to_tell": 1}}, "r²SCAN+rVV10 against rev-vdW-DF2": {"on_each_member's_sign": {"agree": 3, "disagree": 0}, "on_each_pair's_order": {"agree": 3, "disagree": 0}, "mean_difference": 0.0733, "mean_absolute_difference_as_percent_of_the_mean_size": 7.1, "mean_absolute_difference_in_changes_between_members_as_percent_of_their_mean_size": 4.5}, "optB88-vdW against rev-vdW-DF2": {"on_each_member's_sign": {"agree": 3, "disagree": 0}, "on_each_pair's_order": {"agree": 2, "disagree": 0, "too_close_to_tell": 1}, "mean_difference": 0.0, "mean_absolute_difference_as_percent_of_the_mean_size": 2.6, "mean_absolute_difference_in_changes_between_members_as_percent_of_their_mean_size": 27.3}, "RPBE against rev-vdW-DF2": {"on_each_member's_sign": {"agree": 3, "disagree": 0}, "on_each_pair's_order": {"agree": 1, "disagree": 1, "too_close_to_tell": 1}, "mean_difference": -0.0233, "mean_absolute_difference_as_percent_of_the_mean_size": 7.4, "mean_absolute_difference_in_changes_between_members_as_percent_of_their_mean_size": 90.9}}}]}